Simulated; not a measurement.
{"step": "CH2C(CH2)NH* → CH2C(CH2)N* + H*", "face": "θ-CuAl₂(001)", "about": "Part of a network of reactions for the thermal atomic layer deposition of CuAl2 on itself. The slab was cut from the crystal at rev-vdW-DF2's lattice (a = 6.044, c = 4.870 Å), and is 7.1 Å thick, with its lowest 55% of atoms held and Al outermost. In rev-vdW-DF2 it had the lowest surface energy of 29 endings of 9 low-index faces that aren't polar, each in its smallest cell, at chemical potentials midway between those of the film's equilibria with its two neighbouring solids. In rev-vdW-DF2's tests of this slab with Cl, CO and an adatom, a finer k-mesh than the energies' moved an energy of adsorption by up to 0.07 eV (5.8%), a wider cell (where the site was the same) by 0.02 eV (1.8%), and more held layers by 0.10 eV (8.0%), where the percentages are of those energies' mean size. The film is taken to be this form of the crystal, though it may grow in another, or be amorphous.", "method": "Plane-wave PAW DFT in our DFT code. rev-vdW-DF2 made the structures and vibrations, from starts that learned potentials proposed, and r²SCAN+rVV10, optB88-vdW and RPBE are single points on those structures. optB88-vdW is close kin to rev-vdW-DF2, so their agreement shows little, and RPBE has no dispersion, so it binds large fragments too weakly. A star marks what is adsorbed. Each fragment is alone in its cell on a clean face, where a film that grows is crowded and rough. Energies are electronic, with no zero-point energy unless they say so. The slab is Al64Cu24, with its lowest 48 atoms held, in a cell of 1.46 nm² by 22.5 Å, with a dipole correction. Its k-mesh is 3×3 for structures and 3×3 for energies, which are extrapolated from a Gaussian smearing of 0.2 eV. Each energy had a search for lower electronic states. rev-vdW-DF2's also tested for a magnet, and the other methods have spin only where it found one. Wavenumbers are with the slab held still, so by the reduced mass the stretch of a bond to one of its atoms is too low, by up to about half where that atom is much the lighter. Reactants and products are each at their lowest found, and apart, from runs that aren't among those timed here. Atoms count as bonded within 1.22 times the sum of their covalent radii plus 0.1 Å, and hollows of different stacking aren't told apart.", "search": "The learned potential PET-MAD began 18 scans and 40 guesses with the bonds half made, and refined the lowest, which it also tried at 24 other places. Another learned potential climbed from 32 copies of the lowest tops. DFT tried 2 of the lowest paths, and a lower one may exist. Moves between sites and conformers are taken to be faster than the step. One calculator jumped between all these structures, which is the likely cause of any warning on its trajectory's energy.", "known_errors": ["Against 15 barriers of small molecules on Ru, Rh, Ir and NiAl, derived from measurements (three are those of functionals that match molecular beams, one of them RPBE), the mean absolute error was 0.41 eV (46% of the mean size) in rev-vdW-DF2, 0.50 (55%) in r²SCAN+rVV10, 0.35 (39%) in optB88-vdW and 0.16 (18%) in RPBE. On average rev-vdW-DF2 put the 7 from the gas 0.56 eV (77%) too low, the 5 splittings on the surface 0.29 eV (31%) too low and the 3 recombinations 0.28 eV (22%) too high. In rev-vdW-DF2, 29 differences between them of over 0.2 eV (0.87 on average) were 58% off, and 86% had the right sign. So rev-vdW-DF2 missed our pass mark (0.2 eV and 25%, with differences under 50% off and 85% right in sign). RPBE met it. Trends between faces are barely tested. No measured case had a halogen, a precursor or a large ligand, or was on Mo or a silicide.", "A random 162 steps were searched again on PET-MAD alone, about three times as hard and from another seed. In rev-vdW-DF2 its top was over 0.1 eV lower (about 14% of a typical barrier) in 24, and that much higher in 11. Only 10 of the lower ones were converged saddles that lead to the products, and those were at most 0.5 eV lower.", "As a test of the program alone, VASP made r²SCAN+rVV10 single points on the same structures for 1099 steps of smaller fragments without spin. Its barriers differed from our DFT code's by a mean 0.004 eV (0.6% of their mean size), and by at most 0.03."], "outcome": "The top is a saddle that was converged on DFT's forces, with a negative curvature along its mode. DFT relaxations from its two sides gave the structures before and after it. Those could stop at 0.05 eV/Å, so either may be a shelf and no true minimum.", "top_above_the_reactants_eV": {"rev-vdW-DF2": 1.47, "r²SCAN+rVV10": 1.69, "optB88-vdW": 1.41, "RPBE": 1.55, "range": "0.28 eV, 18% of their mean size (0.28 eV without RPBE)"}, "reaction_energy_eV": {"rev-vdW-DF2": -0.04, "r²SCAN+rVV10": 0.17, "optB88-vdW": -0.17, "RPBE": 0.03, "range": "0.34 eV, 332% of their mean size (0.34 eV without RPBE)", "signs": "differ"}, "rates": {"about": "By transition-state theory, at kT/h over the highest in free energy of the top and the two sides, with no tunnelling, diffusion or count of equivalent paths. Where two fragments meet, a constant is per site, and is to be multiplied by both coverages. The adsorbate's atoms vibrate harmonically on a rigid slab, with imaginary modes and those under 50 cm⁻¹ raised to that, which understates the entropy of what is loosely bound.", "°C": [200, 300, 400], "forward": {"rev-vdW-DF2_zero_point_change_to_the_top_eV": -0.22, "rev-vdW-DF2_prefactor_over_the_top_at_300_°C_per_s": "9.8e+12", "log10_rate_constant_per_s": {"rev-vdW-DF2": [-0.4, 2.0, 3.7], "r²SCAN+rVV10": [-2.8, 0.0, 2.0], "optB88-vdW": [0.2, 2.5, 4.1], "RPBE": [-1.2, 1.3, 3.1], "range": [3.0, 2.5, 2.1], "range_without_RPBE": [3.0, 2.5, 2.1]}}, "backward": {"rev-vdW-DF2_zero_point_change_to_the_top_eV": -0.06, "rev-vdW-DF2_prefactor_over_the_top_at_300_°C_per_s": "1.2e+13", "log10_rate_constant_per_s": {"rev-vdW-DF2": [-2.4, 0.3, 2.2], "r²SCAN+rVV10": [-2.6, 0.2, 2.1], "optB88-vdW": [-3.3, -0.4, 1.7], "RPBE": [-2.5, 0.2, 2.2], "range": [0.9, 0.7, 0.5], "range_without_RPBE": [0.9, 0.7, 0.5]}}}, "in_rev-vdW-DF2": {"apart": {"CH2C(CH2)NH*": "C to 1 Al (×2); N to 1 Al", "CH2C(CH2)N*": "C to 1 Al (×2); N to 2 Al", "H*": "H to 1 Al"}, "along_the_path": {"before": {"eV_against_the_top_on_the_structures_mesh": -1.47, "parting_N8–H9_Å": 1.03, "bonded": "C to 1 Al (×2); N to 1 Al"}, "top": {"eV_against_the_top_on_the_structures_mesh": 0.0, "parting_N8–H9_Å": 1.74, "bonded": "C to 1 Al (×2); N to 1 Al; H to 1 Al"}, "after": {"eV_against_the_top_on_the_structures_mesh": -1.65, "parting_N8–H9_Å": 3.28, "bonded": "C to 1 Al (×2); N to 2 Al; H to 2 Al"}}, "at_the_top": {"bonds_to_the_slab_Å": {"C1–Al(s)": [2.04], "C5–Al(s)": [2.06], "N8–Al(s)": [1.81], "H9–Al(s)": [1.71]}, "own_bonds_Å": {"C1–H2": 1.1, "C1–H3": 1.1, "C1–C4": 1.48, "C4–C5": 1.47, "C5–H6": 1.1, "C5–H7": 1.1, "C4–N8": 1.31}, "bader_charge_e": -2.42, "bader_charges_e": {"C1": -0.59, "H2": 0.04, "H3": 0.01, "C4": 0.58, "C5": -0.57, "H6": 0.02, "H7": 0.01, "N8": -1.46, "H9": -0.45}, "work_function_eV": {"clean": 4.06, "with_it": 4.13}, "largest_move_of_a_slab_atom_Å": 0.85, "wavenumbers_cm-1": "876i 137 146 179 350 373 415 476 554 617 664 687 696 881 893 968 996 1085 1169 1204 1387 1405 1452 2960 2984 3030 3053", "structure_Å": "C1 0.00 0.00 2.35; H2 -0.73 0.72 2.73; H3 0.00 -0.93 2.93; C4 1.34 0.59 2.17; C5 2.50 -0.31 2.24; H6 3.42 0.22 2.54; H7 2.33 -1.20 2.86; N8 1.46 1.84 1.78; H9 -0.12 2.51 1.54; Al(s) -0.53 -0.35 0.42; Al(s) 2.91 -0.91 0.31; Al(s) 2.34 2.51 0.35; Al(s) -1.09 3.08 0.25"}}, "notes_on_the_results": {"doubts": ["CH2C(CH2)NH* moves an atom of the slab by 0.85 Å, so it doesn't simply lie on the face as that was cut.", "CH2C(CH2)N* moves an atom of the slab by 1.01 Å, so it doesn't simply lie on the face as that was cut.", "The top moves an atom of the slab by 0.85 Å, so it doesn't simply lie on the face as that was cut."]}, "run_times": ["a search for a fragment's poses with the learned potential PET-MAD (97 atoms): 526 s on 16 vCPUs (Intel Xeon).", "a search for a step's saddles with the learned potential PET-MAD (97 atoms): 832 s on 16 vCPUs (AMD EPYC).", "rev-vdW-DF2 search for a saddle and its ends in our DFT code, with the learned potential PET-MAD choosing the steps (97 atoms): 2,659 s on 16 vCPUs (Intel Xeon).", "rev-vdW-DF2 relaxation of a slab in our DFT code (88 atoms): 45 s on 16 vCPUs (AMD EPYC).", "rev-vdW-DF2 single point on a slab in our DFT code, with a search for lower electronic states, 3 runs (88 to 97 atoms): 23 to 257 s each on 16 vCPUs (AMD EPYC).", "r²SCAN+rVV10 single point on a slab in our DFT code, with a search for lower electronic states, 2 runs (88 to 97 atoms): 96 to 155 s each on 16 vCPUs (AMD EPYC).", "optB88-vdW single point on a slab in our DFT code, with a search for lower electronic states, 2 runs (88 to 97 atoms): 29 to 49 s each on 16 vCPUs (AMD EPYC).", "RPBE single point on a slab in our DFT code, with a search for lower electronic states, 2 runs (88 to 97 atoms): 28 to 57 s each on 16 vCPUs (AMD EPYC).", "searches for saddles and their ends with a learned potential, and not DFT (97 atoms): 17 s on one shared H100.", "rev-vdW-DF2 force constants of an adsorbate by finite differences in our DFT code, 2 runs (97 atoms): 531 to 717 s each on 16 vCPUs (AMD EPYC)."]}